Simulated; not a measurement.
{"formula": "Cs2CuSbCl6", "space_group": "Fm-3m", "property": "spin–orbit splittings at the band edges", "method": {"name": "r²SCAN with spin–orbit coupling", "program": "dft", "known_error": "In our tests on 11 semiconductors with no atom heavier than tellurium, r²SCAN's split-off energies were typically 5% under the measured ones (in Carrier and Wei, arXiv:cond-mat/0403409), while its gaps are usually too narrow, and its spin splittings have had only one test against measurement (Sakano et al., arXiv:1205.3005)."}, "notes": ["The bands, and so the gap, were made self-consistent with spin–orbit coupling, with no atom moved.", "The crystal has an inversion, which with time reversal keeps every level twofold, so no band's spins are split.", "The remaining notes are on the crystal's structure and ground state.", "r²SCAN binds monovalent Cu in halides too weakly against divalent Cu and the metal, by 0.3 to 0.5 eV for each Cu atom in our tests against measurement. So it makes the real CuCl, CuBr and CuI unstable, and halides with less Cu too stable.", "r²SCAN+rVV10 puts Cu's and Ag's filled d levels too high, so such a compound's gap is typically 1 to 2 eV too narrow, and can close."], "structure": {"cell": {"a": 10.313}, "sites": [["Cs", "8c", 0.25, 0.25, 0.25], ["Cu", "4a", 0, 0, 0], ["Sb", "4b", 0.5, 0.5, 0.5], ["Cl", "24e", 0.2415, 0, 0]], "relaxed_in": "r²SCAN+rVV10", "starting_structure": "a calculated one from the Open Quantum Materials Database"}, "values": {"r²SCAN_gap_without_the_coupling_eV": 0.84, "r²SCAN_gap_with_the_coupling_eV": 0.81, "valence_top_at": "X", "conduction_bottom_at": "L", "valence_spin_splitting_meV": 0, "valence_spin_splitting_coefficient_α_eV_Å": 0, "conduction_spin_splitting_meV": 0, "conduction_spin_splitting_coefficient_α_eV_Å": 0}, "measured": ["Measured on Cs2CuSbCl6 (double perovskite, Fm-3m): optical gap 1.5 eV (film, 298 K, direct, UV-Vis Tauc plot)."], "ground_state": {"method": "r²SCAN+rVV10", "program": "dft", "energy_above_hull_meV_per_atom": 17, "magnetic_order": "none"}, "notes_on_the_results": {"notes": ["Without the coupling, neither edge is a threefold level that lies clear of the other bands, so no split-off energy is given."]}, "run_times": {"this_property": ["r²SCAN single point, 2 runs (10 atoms): 7 s (4×4×4 k-mesh) and 13 s (5×5×5 k-mesh) on 4 vCPUs (Intel Xeon).", "r²SCAN single point with band energies, 6 runs (10 atoms, 4×4×4 k-mesh): from 8 s (bands at 6 k-points) to 20 s (bands at 15 k-points) on 4 vCPUs (Intel Xeon), summing to 95 s.", "r²SCAN+SOC single point with band energies (10 atoms, 4×4×4 k-mesh, with a search for the band edges over many further k-points): 22 s on 16 vCPUs (Intel Xeon).", "Together these used 14 vCPU-minutes."]}}